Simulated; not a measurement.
{"formula": "GaSb3(PO4)6", "space_group": "R3", "property": "second-order optical susceptibility", "method": {"name": "r²SCAN perturbation theory to third order, for the electrons at low frequency with the ions held", "program": "The DFT code, with our own scripts for the figures over directions", "known_error": "In our tests on 17 crystals with gaps over 1.5 eV in r²SCAN, a main entry was typically 15% from the one measured with infrared light and at worst 3 times it, in NaNO₂, and small entries were far rougher."}, "notes": ["The response has local fields but no excitons, and keeps r²SCAN's own gap, which is about 3.8 eV on its k-mesh, though a mesh can miss the band edges.", "d is half of χ⁽²⁾, in Voigt's notation with x along a and z along c. Symmetry, and Kleinman's at low frequency, gives the entries that aren't listed, and all change sign in the inverted crystal.", "A powder's d is Kurtz and Perry's root mean square over orientations, which ignores phase matching. The largest d is a size, without its sign.", "Miller's ratio is the powder's d over the cube of the mean linear susceptibility.", "The values leave out spin–orbit coupling.", "The remaining notes are on the crystal's structure and ground state.", "The gap in r²SCAN is typically 20 to 30% too narrow, by our tests."], "structure": {"cell": {"a": 8.265, "c": 22.303}, "sites": [["Ga", "3a", 0, 0, 0.0005], ["Sb", "3a", 0, 0, 0.21], ["Sb", "3a", 0, 0, 0.5082], ["Sb", "3a", 0, 0, 0.7161], ["P", "9b", 0.0043, 0.7096, 0.6086], ["P", "9b", 0.0499, 0.3808, 0.7745], ["O", "9b", 0.007, 0.1975, 0.0504], ["O", "9b", 0.0347, 0.8322, 0.9491], ["O", "9b", 0.0833, 0.8608, 0.5587], ["O", "9b", 0.0885, 0.8651, 0.2596], ["O", "9b", 0.1468, 0.6846, 0.334], ["O", "9b", 0.1658, 0.467, 0.4371], ["O", "9b", 0.1926, 0.4424, 0.8269], ["O", "9b", 0.1952, 0.4452, 0.1244]], "relaxed_in": "r²SCAN", "starting_structure": "a guess, made by putting other elements into another crystal's structure, and relaxing or resizing it with learned potentials"}, "values": {"powder_d_pm_per_V": 0.1, "largest_d_with_pump_and_harmonic_polarised_alike_pm_per_V": 0.12, "light_polarised_for_that_d": "at θ = 47° from z and φ = −53° from x", "d_pm_per_V": {"d33": -0.12, "d11": 0.06, "d31": -0.06, "d22": -0.03}, "refractive_indices_for_light_polarised": {"across c": 1.671, "along c": 1.665}, "miller_ratio_pm_per_V": 0.017}, "ground_state": {"method": "r²SCAN", "program": "dft", "energy_above_hull_meV_per_atom": 0, "magnetic_order": "none"}, "run_times": {"this_property": ["r²SCAN DFPT Raman tensors and χ⁽²⁾ with their ground state (34 atoms, 2×2×2 k-mesh, 3×3×3 k-mesh for the density and further k-points of its own for the field's response): 92 s on 16 vCPUs (AMD EPYC)."]}}